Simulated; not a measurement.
{"formula": "CsHoZnTe3", "space_group": "Cmcm", "property": "the band gap in LAK, TASK, mTASK or HLE17, semilocal stand-ins for a hybrid", "method": {"name": "a meta-GGA made for gaps, starting from the crystal as relaxed in r²SCAN+rVV10", "program": "VASP 6.6.1", "settings": {"functional": "TASK"}, "run_in": "TASK", "in_general": "Each meta-GGA is self-consistent on the ground state's structure and magnetic order, without spin–orbit coupling. Against measured gaps, our mean signed errors for s–p semiconductors and for insulators over 4.5 eV were: TASK +0.1 and −0.5 eV, mTASK +0.4 and +0.5, LAK −0.2 and −2.4, HLE17 −0.3 and −1.7, and r²SCAN −0.6 and −2.5. All were low for oxides with empty d shells, and TASK averaged −0.7 in oxides and fluorides. VASP gives the levels, and our own scripts find the band edges. Any check in GPAW calls Libxc through a wrapper of our own for LAK and HLE17, and makes some of its PAW files afresh.", "caveats": ["Our PAW files hold the 4f electrons of Ho in the core, as those of a trivalent ion, so its 4f moments and levels are left out unless a method treats that shell by name."]}, "values": {"band_gap_in_TASK_in_eV": 2.51, "excess_of_the_least_direct_gap_over_the_band_gap_in_TASK_in_eV": 0}, "structure": {"cell": {"a": 4.364, "b": 16.744, "c": 11.568}, "sites": [["Cs", "4c", 0, 0.2554, 0.25], ["Ho", "4a", 0, 0, 0], ["Zn", "4c", 0, 0.5402, 0.25], ["Te", "4c", 0, 0.9419, 0.25], ["Te", "8f", 0, 0.3775, 0.5562]], "relaxed_in": "r²SCAN+rVV10", "starting_structure": "a measured one from the Crystallography Open Database"}, "notes_on_the_results": {"notes": ["Band gap in TASK, by VASP, on the structure that r²SCAN+rVV10 gave: 2.51 eV, direct, at Γ.", "Band gap in r²SCAN+rVV10 itself, by our DFT code in the ground state: 1.70 eV, direct, at Γ."]}, "run_times": {"this_calculation": ["VASP, TASK ground state and band-edge search (12 atoms, 24 k-points): 5.2 min on 16 vCPUs (AMD EPYC)."]}}